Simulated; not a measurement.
{"material": "A free film of non-polar orthorhombic (Pbcn) Hf0.5Zr0.5O2 with (111) faces, 5 layers of cations thick, at +1.5% biaxial strain, bare", "series": ["A free film of non-polar orthorhombic (Pbcn) Hf0.5Zr0.5O2 with (111) faces, 5 layers of cations thick, bare. What changes is the strain.", "A free film of Hf0.5Zr0.5O2 with faces that come from the fluorite cube's {111}, 5 layers of cations thick, at +1.5% biaxial strain, bare. What changes is the phase and its face.", "A free film of a compound in the phase non-polar orthorhombic (Pbcn) with (111) faces, 5 layers of cations thick, at +1.5% biaxial strain, bare. What changes is the compound."], "method": "Plane-wave PAW DFT in VASP 6.6.1, with static nuclei and a 600 eV cutoff, on a neutral periodic film of Hf10Zr10O40 with 14 Å of vacuum and a dipole correction. It was cut from the crystal's r²SCAN+rVV10 structure (indexed on a cell of 4.949, 5.694 and 5.209 Å at 90.0°, 90.0° and 90.0°), with a face of 7.293 × 7.658 Å at 116.9°. Hf and Zr fill alternate planes, which cross the film. Energies are on a 1×2 k-mesh that is shifted off Γ. Levels are on a 2×2 one with Γ, which can miss a band's edge, and so are HSE06's energies, as differences from r²SCAN+rVV10's. One-shot HSE06 is HSE06's energy and levels on r²SCAN+rVV10's orbitals, without self-consistency. There is no vibrational energy, substrate or electrode. The learned potential PET-MAD, with an electrostatic term of ours, relaxed 554 arrangements of a face on 1 cut between the layers of cations, with the inside held, and then 10 whole films. It also relaxed 18 starts made from the forms that like films take at another thickness or strain, in a smaller cell or in a like compound, or from its own with Hf and Zr exchanged. With steps from PET-MAD, r²SCAN+rVV10 relaxed 3 structures, and this is the lowest that keeps the phase. The others ended -1.66 and -1.66 eV from it. No larger cell was searched, and no other phase unless this film or a like one fell into it. Every atom was free, with no symmetry. The other functionals' values are single points on that structure and on its crystal's. By our own marks, a film keeps its phase if at most a twentieth of its middle layers' bonds break, as few are new, and as vectors they lie within 0.35 Å of the crystal's on average. A bond that moves by over 1.2 Å counts as broken.", "known_errors": ["r²SCAN+rVV10's bare surface energies, as means over Wulff shapes, against 17 measured on oxides, nearly all by calorimetry on powders: 28% off on average (our mark is 25%), and 7 are too large in size; the changes between them are 79% off (mark 50%), and 37 of 49 go the right way. This missed our marks. The measurements disagree too: monoclinic ZrO2 has 3.45 J/m² by its heat of solution (Radha et al., 2009), and 1.93 by that of adsorbing water (Drazin and Castro, 2015).", "r²SCAN+rVV10's shifts of the outer atoms, against 18 from diffraction on TiO2, Al2O3, MgO and ZnO: 64% off on average (our mark is 40%), and 12 are too large in size; 16 of 18 have the right sign. This missed our marks.", "The crystals' ionisation energies in HSE06, one-shot or self-consistent, against 9 from photoemission on oxides and GaN: 7% off on average (our mark is 10%), and 3 are too large in size; the changes between them are 71% off (mark 50%), and 24 of 27 go the right way. This missed our marks.", "A search with twice the effort, from another seed, found a lower form, by over 0.02 J/m², in 0 of 40 bare films that keep their phase. The largest gain was 0.00 J/m², or 0% of their mean surface energy.", "The records give the forms so found, but a film with no such start may have missed as much.", "In PBEsol, Quantum ESPRESSO's energies for each area differ from VASP's by 1.1% on average, in 82 of our bare films.", "On average over the 306 of our bare Hf0.5Zr0.5O2 films that had both, one-shot HSE06 differs from self-consistent HSE06 by 0.2% in the energy for each area, +0.05 eV (+0.6%) in the ionisation energy and +0.13 eV (+2.4%) in the gap."], "doubts": ["Some of these results are doubtful; see the notes after them."], "thickness_at_the_crystal's_density_nm": 1.5, "r²SCAN+rVV10_phase": "Of the 42 bonds that its middle has as cut, it has broken 0, and it has made 0 new. As vectors they lie 0.05 Å from the crystal's. The coordination there is 5.8. So it keeps its phase. It is only metastable, as another film that was found lies 1.66 eV a cell (83 meV per cation) lower in r²SCAN+rVV10, at the same lattice. Of the 42 bonds that that one's middle has as cut, it has broken 0, and it has made 6 new. As vectors they lie 0.46 Å from the crystal's. The coordination there is 6.6. So it has left its phase, as it was cut. Of the compound's crystals that we calculated, each turned and strained to fit, the nearest to its middle is monoclinic (P2₁/c), with the atoms a root-mean-square 0.06 Å off, and the next is non-polar orthorhombic (Pbcn), at 0.40 Å.", "energies": {"about": "The film's energy over that of its crystal under the same strain, for the area of its two faces, so it's their mean.", "surface_energy_J_per_m2": {"r²SCAN+rVV10": 1.606, "r²SCAN": 1.397, "PBEsol": 1.295, "LDA": 1.493, "one-shot HSE06": 1.283, "spread_as_percent_of_the_main_value": 20}, "the_compound's_usual_phase": "monoclinic (P2₁/c)", "the_film's_energy_over_that_phase's_crystal_meV_per_cation": {"r²SCAN+rVV10": 646.9, "r²SCAN": 551.8, "PBEsol": 564.4, "LDA": 690.1, "one-shot HSE06": 495.1}, "its_own_crystal's_part_of_that_meV_per_cation": {"r²SCAN+rVV10": 147.4, "r²SCAN": 117.5, "PBEsol": 161.8, "LDA": 225.8, "one-shot HSE06": 96.2}}, "r²SCAN+rVV10_stress": {"about": "The film's stress beyond its crystal's, as the mean of its two faces. It's positive where a face would shrink, and x is along the cell's first axis.", "surface_stress_N_per_m": {"xx": 1.15, "yy": 1.11, "xy": -0.54}, "the_crystal's_own_GPa": {"xx": 5.1, "yy": 3.96, "xy": -0.68}}, "levels_eV": {"the_top's_vacuum_over_the_bottom's": {"r²SCAN+rVV10": 0.12, "r²SCAN": 0.12, "PBEsol": 0.1, "LDA": 0.1}, "about_the_edges": "Against the vacuum beside each face. The film's own edges are its last filled and first empty levels, wherever in the film they lie. The crystal's edges are those of the bulk, placed by the mean potential at the middle layers' cations, so they leave out surface states and confinement.", "the_film's_own_edges": {"r²SCAN+rVV10": {"top": {"ionisation_energy": 6.94, "electron_affinity": 2.72}, "bottom": {"ionisation_energy": 6.83, "electron_affinity": 2.6}, "gap": 4.22}, "one-shot HSE06": {"top": {"ionisation_energy": 7.69, "electron_affinity": 2.26}, "bottom": {"ionisation_energy": 7.58, "electron_affinity": 2.14}, "gap": 5.43}}, "the_crystal's_edges": {"r²SCAN+rVV10": {"top": {"ionisation_energy": 7.68, "electron_affinity": 2.67}, "bottom": {"ionisation_energy": 7.57, "electron_affinity": 2.56}, "gap": 5.01}, "one-shot HSE06": {"top": {"ionisation_energy": 8.43, "electron_affinity": 2.21}, "bottom": {"ionisation_energy": 8.32, "electron_affinity": 2.1}, "gap": 6.22}}}, "r²SCAN+rVV10_structure": {"about": "Coordinations are Hoppe's effective ones, with their weighted bond lengths. An anion's charge is Bader's, with its hydrogens'. A face's anions are those down to 1.2 Å under its outer layer of cations.", "space_group_within_0.05_A": "P1", "its_cut_leaves_two_like_faces": true, "the_crystal": {"coordination": 5.8, "bond_A": 2.097, "bader_charge_e": 2.68, "anions": ["8 O on 3 cations at 2.11 Å, -1.34 e"]}, "layers_of_cations_from_the_top": {"coordination": [4.8, 5.8, 5.8, 5.8, 4.8], "bond_A": [2.054, 2.096, 2.095, 2.096, 2.057], "bader_charge_e": [2.62, 2.68, 2.68, 2.68, 2.62]}, "spacings_between_them_A": [3.0, 3.007, 3.002, 3.001], "their_changes_from_the_crystal's_percent": [0.1, 0.4, 0.2, 0.1], "each_face's_anions_and_any_foreign_ones_inside": {"top": ["3 O on 2 cations at 1.98 Å, -1.26 e", "4 O on 3 cations at 2.15 Å, -1.36 e"], "bottom": ["3 O on 2 cations at 1.98 Å, -1.26 e", "4 O on 3 cations at 2.15 Å, -1.36 e"]}, "cell_A": [[7.293, 0.0, 0.0], [-3.46, 6.831, 0.0], [0.0, 0.0, 28.3]], "fractional_positions": {"O": "0.7863 0.8013 0.7530; 0.4185 0.8323 0.7422; 0.2393 0.1270 0.7388; 0.8247 0.1969 0.7213; 0.6386 0.4245 0.7147; 0.2135 0.4822 0.6875; 0.0436 0.7805 0.6803; 0.6760 0.8249 0.6657; 0.4509 0.0784 0.6487; 0.0745 0.1091 0.6393; 0.8878 0.4097 0.6313; 0.4847 0.4704 0.6103; 0.2995 0.7070 0.6012; 0.8795 0.7665 0.5796; 0.7049 0.0672 0.5726; 0.3267 0.0989 0.5622; 0.1081 0.3605 0.5437; 0.7327 0.3907 0.5314; 0.5554 0.6919 0.5244; 0.1433 0.7523 0.5042; 0.9621 0.9881 0.4947; 0.5431 0.0489 0.4746; 0.3669 0.3468 0.4681; 0.9938 0.3823 0.4547; 0.7732 0.6428 0.4363; 0.3938 0.6693 0.4270; 0.2202 0.9759 0.4192; 0.8076 0.0350 0.3981; 0.6229 0.2707 0.3883; 0.2090 0.3319 0.3663; 0.0237 0.6295 0.3603; 0.6490 0.6661 0.3505; 0.4257 0.9175 0.3334; 0.0533 0.9584 0.3196; 0.8848 0.2618 0.3108; 0.4675 0.3191 0.2867; 0.2814 0.5444 0.2759; 0.8557 0.6183 0.2594; 0.6795 0.9103 0.2583; 0.3120 0.9468 0.2470", "Zr": "0.4852 0.0990 0.7192; 0.5259 0.6480 0.7189; 0.1728 0.3845 0.6159; 0.1561 0.8831 0.6143; 0.8260 0.6688 0.5075; 0.8294 0.1702 0.5055; 0.4916 0.9465 0.4030; 0.4922 0.4524 0.4024; 0.1623 0.2438 0.2986; 0.1324 0.7269 0.2875", "Hf": "0.9629 0.0122 0.7100; 0.9354 0.4900 0.6983; 0.6055 0.2794 0.5961; 0.6103 0.7886 0.5961; 0.2708 0.5657 0.4931; 0.2730 0.0658 0.4913; 0.9439 0.8512 0.3849; 0.9315 0.3526 0.3827; 0.5759 0.0945 0.2819; 0.6091 0.6423 0.2810"}}, "notes_on_the_results": {"doubts": ["Any faces with which it leaves its phase are passed over, so its faces needn't be those that it has at other thicknesses.", "No barrier towards the lower film was calculated, so this one may only rest on a shoulder on the way there."]}, "run_times": ["a crystal's r²SCAN+rVV10 relaxation in VASP, with steps from PET-MAD, 5 runs (12 to 24 atoms): 246 to 776 s each on 16 vCPUs (AMD EPYC, Intel Xeon).", "a crystal's r²SCAN+rVV10 relaxation in VASP, with steps from PET-MAD (12 atoms): 625 s on 8 vCPUs (Intel Xeon).", "a search of the faces with the learned potential PET-MAD, 2 runs (60 atoms): 217 to 420 s each on 16 vCPUs (Intel Xeon).", "a film's r²SCAN+rVV10 relaxation in VASP, with steps from PET-MAD, 4 runs (60 atoms): 592 to 2,246 s each on 16 vCPUs (AMD EPYC).", "relaxations with the learned potential PET-MAD, 2 runs (60 atoms): 84 to 101 s each on 8 vCPUs (AMD EPYC, Intel Xeon).", "a film's single points in VASP, in r²SCAN+rVV10, r²SCAN, PBEsol and the LDA, with Bader's charges by critic2 (60 atoms): 1,386 s on 16 vCPUs (AMD EPYC).", "a film's one-shot HSE06 single point in VASP, after one in r²SCAN+rVV10 (60 atoms): 1,182 s on 16 vCPUs (AMD EPYC).", "a crystal's single points in VASP, in r²SCAN+rVV10, r²SCAN, PBEsol and the LDA, with Bader's charges by critic2, 2 runs (12 atoms): 226 to 237 s each on 8 vCPUs (AMD EPYC, Intel Xeon).", "a crystal's one-shot HSE06 single point in VASP, after one in r²SCAN+rVV10, 4 runs (12 atoms): 189 to 350 s each on 8 vCPUs (AMD EPYC, Intel Xeon).", "a crystal's single points in VASP, in r²SCAN+rVV10, r²SCAN, PBEsol and the LDA, with Bader's charges by critic2, 2 runs (12 atoms): 199 to 322 s each on 16 vCPUs (AMD EPYC, Intel Xeon)."]}